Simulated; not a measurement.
{"formula": "NbPtGa", "space_group": "F-43m", "property": "Seebeck coefficient against doping and temperature", "of": {"carriers": "electrons"}, "method": {"name": "Boltzmann equation at a constant relaxation time, on HSE06's bands with spin–orbit coupling, as our own script fitted them to its levels and r²SCAN's", "program": "The DFT code and BoltzTraP2 26.3.1", "known_error": "In our tests on 16 doped crystals with gaps under 1 eV in r²SCAN, it missed 66 measured coefficients by 20 μV/K in the median, and nine in ten by under 70."}, "notes": ["BoltzTraP2 interpolated the bands from 157 k-points that symmetry leaves distinct, and misses further points near the edges by about 1 meV.", "In an intermetallic compound of a transition metal, HSE06 can make the gap far too wide.", "Each mass is that of one parabolic band with as many electrons and the same conductivity or Seebeck coefficient. Those are of the electrons alone, and count the undoped crystal's own among them.", "While one sign of carrier conducts, the coefficient depends on how the relaxation time changes with energy, and not on its length. The second set of values has scattering in proportion to the density of states, which in doped crystals missed measurements by more, nearly always falling short, and sometimes had the wrong sign.", "Doping only moves the Fermi level in the static crystal's bands, which is crude at 10²¹ per cm³. Phonon drag and polarons are left out, and whether the crystal can be so doped or so heated isn't calculated.", "The remaining notes are on the crystal's structure and ground state.", "In an intermetallic compound, boride, carbide or silicide of a transition metal, the gap in r²SCAN can be too wide as well as too narrow.", "With spin–orbit coupling a gap in r²SCAN is usually too narrow, so it needn't be nearer the real one than the gap without."], "caution": "Some of these results are doubtful; see the notes after them.", "structure": {"cell": {"a": 6.027}, "sites": [["Nb", "4a", 0, 0, 0], ["Pt", "4c", 0.25, 0.25, 0.25], ["Ga", "4b", 0.5, 0.5, 0.5]], "relaxed_in": "r²SCAN", "starting_structure": "a calculated one from the Alexandria database"}, "values": {"net_doping_per_cm3": [1e+18, 1e+19, 1e+20, 1e+21], "seebeck_coefficient_microvolt_per_K": {"300 K": [-414, -224, -79, -29], "600 K": [-514, -318, -145, -63], "900 K": [-517, -386, -205, -99]}, "seebeck_coefficient_with_scattering_by_density_of_states_microvolt_per_K": {"300 K": [-354, -168, -36, 34], "600 K": [-446, -251, -80, 30], "900 K": [-470, -306, -122, 15]}, "conductivity_over_relaxation_time_1e18_per_ohm_m_s": {"300 K": [0.13, 1.3, 11, 53], "600 K": [0.11, 1.1, 9.6, 51], "900 K": [0.1, 0.89, 8.0, 46]}, "undoped_seebeck_coefficient_microvolt_per_K": {"600 K": -132, "900 K": -68}, "undoped_seebeck_coefficient_with_scattering_by_density_of_states_microvolt_per_K": {"600 K": -279, "900 K": -257}, "undoped_conductivity_over_relaxation_time_1e18_per_ohm_m_s": {"600 K": 0.001, "900 K": 0.04}, "undoped_carriers_of_each_sign_per_cm3": {"600 K": 5300000000000000.0, "900 K": 2.5e+17}, "fermi_level_above_the_conduction_band_bottom_eV": {"300 K": [-0.06, 0.01, 0.12, 0.39], "600 K": [-0.18, -0.06, 0.1, 0.37], "900 K": [-0.33, -0.15, 0.05, 0.33]}, "conductivity_mass_in_electron_masses": {"300 K": [0.21, 0.22, 0.26, 0.53], "600 K": [0.25, 0.26, 0.29, 0.55], "900 K": [0.31, 0.32, 0.35, 0.61]}, "seebeck_mass_in_electron_masses": {"300 K": [0.54, 0.54, 0.59, 0.98], "600 K": [0.58, 0.59, 0.63, 1.1], "900 K": [0.67, 0.67, 0.72, 1.2]}, "highest_power_factor_over_relaxation_time_1e10_W_per_m_K2_s": {"300 K": 7.7, "600 K": 20, "900 K": 45}, "doping_at_that_power_factor_per_cm3": {"300 K": 3e+19, "600 K": 1e+21, "900 K": 1e+21}, "seebeck_coefficient_at_that_power_factor_microvolt_per_K": {"300 K": -139, "600 K": -63, "900 K": -99}, "with_a_coefficient_of_at_least_100_microvolt_per_K": {"highest_power_factor_over_relaxation_time_1e10_W_per_m_K2_s": {"600 K": 20, "900 K": 45}, "doping_at_that_power_factor_per_cm3": {"600 K": 1e+20, "900 K": 9e+20}, "seebeck_coefficient_at_that_power_factor_microvolt_per_K": {"600 K": -140, "900 K": -100}}, "gap_of_these_bands_eV": 0.92}, "ground_state": {"method": "r²SCAN", "program": "dft", "energy_above_hull_meV_per_atom": 0, "magnetic_order": "none"}, "notes_on_the_results": {"notes": ["The bands are r²SCAN's, corrected by a fit to HSE06's own levels at 58 k-points. Near the edges the fit misses a point that is left out of it by about 3 meV, on average.", "The bands have a gap of 0.92 eV, against a gap of 0.59 eV in r²SCAN with spin–orbit coupling.", "Within 0.3 eV of their bottom, the conduction bands have minima at X (3 valleys). Valleys with a barrier of under 15 meV between them count as one.", "The undoped crystal's own electrons and holes change the coefficient by 10 μV/K or more up to 10¹⁸ per cm³ at 900 K, and the second set's often at heavier doping and lower temperature too. Those values hang on the gap, and on giving electrons and holes the same relaxation time.", "The undoped values hang on the gap, and the coefficient above all on the assumption that electrons and holes have the same relaxation time. At 600 K they hold only for a perfect crystal, since a real one's defects can outnumber so few carriers. At 300 K the gap is too wide for the sums to give them.", "The highest power factor is sought among the dopings of 10¹⁷ to 10²¹ per cm³ that give the coefficient the carriers' own sign, and leave the Fermi level within 0.5 eV of the gap. At 600 and 900 K it is still rising at one of those limits. At 600 and 900 K its coefficient is under 100 μV/K in size, so the carriers' own conduction of heat would leave a poor thermoelectric."]}, "run_times": {"this_property": ["r²SCAN+SOC single point with band energies, 5 runs (3 atoms, 7×7×7 k-mesh): from 11 s (bands at 10 k-points) to 23 s (bands at 94 k-points) on 4 vCPUs (Intel Xeon), summing to 84 s.", "Gaussian-process model of a hybrid's correction to the bands, 3 runs: 2 s each on 4 vCPUs (AMD EPYC), summing to 6 s.", "HSE06+SOC single point with band energies, 2 runs (3 atoms, 5×5×5 k-mesh, light settings): 53 s (bands at 28 k-points) and 58 s (bands at 20 k-points) on 16 vCPUs (Intel Xeon).", "BoltzTraP2, band interpolation and Boltzmann transport (3 atoms, 10 bands, 157 irreducible k-points): 21 s on 4 vCPUs (AMD EPYC).", "BoltzTraP2, band interpolation and search for valleys (3 atoms, 10 bands, 157 irreducible k-points): 20 s on 4 vCPUs (AMD EPYC).", "Together these used 38 vCPU-minutes."]}}